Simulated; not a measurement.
{"formula": "Ba2Y2O5", "space_group": "P4/mmm", "property": "electronic permittivity and Born charges", "method": {"name": "HSE06 perturbation theory, with the ions held, on the structure from r²SCAN", "program": "dft", "known_error": "In our tests of HSE06 on 19 crystals without moments, the electronic permittivity was typically 2% from the measured one, and at worst 35% too low."}, "notes": ["The indices and the reflectance, at normal incidence, hold well below the gap and above the vibrations, and the polarisability is by Clausius and Mossotti's relation. A single permittivity is a mean over directions, and the single index and the reflectance follow from the mean electronic permittivity. The principal indices are listed lowest first, and the birefringence is their spread.", "Tensors have x along a and y in the plane of a and b, and a Born tensor is that of the atom at its site's listed position, with a row for each direction of the field. An element's sites are numbered in the structure's order.", "The remaining notes are on the crystal's structure and ground state.", "The gap in r²SCAN is typically 20 to 30% too narrow, by our tests."], "caution": "Some of these results are doubtful; see the notes after them.", "structure": {"cell": {"a": 4.388, "c": 8.414}, "sites": [["Ba", "1a", 0, 0, 0], ["Ba", "1b", 0, 0, 0.5], ["Y", "2h", 0.5, 0.5, 0.2504], ["O", "1c", 0.5, 0.5, 0], ["O", "4i", 0, 0.5, 0.2917]], "relaxed_in": "r²SCAN", "starting_structure": "a calculated one from the Open Quantum Materials Database"}, "values": {"electronic_permittivity": 3.71, "refractive_index": 1.93, "principal_refractive_indices": [1.921, 1.921, 1.937], "birefringence": 0.016, "reflectance_below_the_gap": 0.1, "electronic_polarisability_Å3_per_formula_unit": 18.4, "electronic_permittivity_tensor": [[3.69, 0, 0], [0, 3.69, 0], [0, 0, 3.75]], "born_charges_e": [{"site": "Ba1", "mean": 2.68, "tensor": [[2.65, 0, 0], [0, 2.65, 0], [0, 0, 2.73]]}, {"site": "Ba2", "mean": 2.64, "tensor": [[2.39, 0, 0], [0, 2.39, 0], [0, 0, 3.13]]}, {"site": "Y", "mean": 3.59, "tensor": [[3.94, 0, 0], [0, 3.94, 0], [0, 0, 2.88]]}, {"site": "O1", "mean": -2.33, "tensor": [[-1.78, 0, 0], [0, -1.78, 0], [0, 0, -3.43]]}, {"site": "O2", "mean": -2.54, "tensor": [[-3.4, 0, 0], [0, -2.17, 0], [0, 0, -2.05]]}]}, "ground_state": {"method": "r²SCAN", "program": "dft", "energy_above_hull_meV_per_atom": 103, "magnetic_order": "none"}, "notes_on_the_results": {"notes": ["The structure's stability wasn't tested in HSE06. In r²SCAN a vibration at Γ is imaginary, at 58i cm⁻¹.", "The remaining notes are on the crystal's structure and ground state.", "Another structure of this formula, one built by analogy in space group Pbam, lies 52 meV per atom below the crystal."]}, "run_times": {"this_property": ["HSE06 single point (9 atoms, 36 k-points): 7 s on 16 vCPUs (AMD EPYC).", "HSE06 DFPT permittivity and Born charges with their ground state (9 atoms, 36 k-points, further k-points of its own for the field's response): 36 s on 16 vCPUs (AMD EPYC).", "Together these used 11 vCPU-minutes."]}}